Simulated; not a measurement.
{"formula": "TiVO3", "space_group": "R3c", "property": "Bader charges", "method": {"name": "r²SCAN+U (U = 1.4 eV on Ti and 1 eV on V), with Bader's analysis of the density", "program": "our DFT code", "known_error": "In our tests on over 100 crystals, our DFT code's and VASP's mean charges of an element differed by 0.01 e in the median, and by about 0.3 e at most, in perchlorates, where our DFT code's match a calculation with all the electrons."}, "notes": ["A Bader charge is not an oxidation state: in a salt it's usually smaller, and in an alloy it also counts how the atoms share the space.", "Our own script averages the atoms' charges, and gives any maximum of the density on a bond between two like atoms of a non-metal or metalloid to those atoms.", "The remaining notes are on the crystal's structure and ground state.", "In our tests on oxides, the gap in r²SCAN with a U missed measured ones by 0.5 eV on average, and was about as often too wide as too narrow.", "r²SCAN+U can choose the wrong magnetic order, or give one to a crystal that really has none."], "caution": "The crystal's structure or ground state is in some doubt; see the notes after the results.", "structure": {"cell": {"a": 5.079, "c": 13.973}, "sites": [["Ti", "6a", 0, 0, 0], ["V", "6a", 0, 0, 0.2003], ["O", "18b", 0.0122, 0.3689, 0.2685]], "relaxed_in": "r²SCAN+U (U = 1.4 eV on Ti and 1 eV on V)", "starting_structure": "a calculated one from the Materials Project"}, "values": {"mean_charges_e": {"Ti": 2.28, "V": 1.67, "O": -1.32}, "mean_basin_volumes_Å3": {"Ti": 7.2, "V": 9.0, "O": 12.0}}, "ground_state": {"method": "r²SCAN+U", "program": "our DFT code", "energy_above_hull_meV_per_atom": 16, "magnetic_order": "antiferromagnetic"}, "notes_on_the_results": {"notes": ["The remaining notes are on the crystal's structure and ground state.", "The crystal lies 16 meV per atom above another structure of this formula, one from the Materials Project in space group R-3."]}, "run_times": {"this_property": ["Our DFT code, r²SCAN+U single point with Bader charges (10 atoms, 432 k-points, spin-polarised): 18 s on 16 vCPUs (AMD EPYC)."]}}